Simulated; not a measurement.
{"formula": "IrAt3", "space_group": "C2/m", "property": "refractive index and optical absorption", "method": {"name": "r²SCAN with spin–orbit coupling, by independent particles, with the shift that would give HSE06's gap without the coupling, and without excitons, local fields or phonons", "program": "dft", "known_error": "In our tests it missed 15 measured gaps of compounds of Tl, Pb or Bi by 0.4 eV on average, mostly too low, and eight refractive indices were 4% too high."}, "notes": ["Each transition is smeared by 0.1 eV, which limits how well an onset is placed.", "The onsets share the error of HSE06's gap. In our tests on nine compounds of Pd, Pt or Ir without moments, none an oxide, fluoride or chloride, HSE06 missed the measured gap by 0.3 eV on average, either way.", "The remaining notes are on the crystal's structure and ground state.", "Nearly all the compounds of At from which the hull is built are copies of like elements' compounds, so a missing competing phase is likelier than usual.", "Spin–orbit coupling, left out unless a result names it, is strong in At. In our r²SCAN tests it raised four astatides' formation energies by 0.2 eV per At atom, lowered KAtF₄'s by as much, and narrowed the astatides' gaps by up to 0.9 eV.", "The ground state's two gaps alone don't show whether spin–orbit coupling has inverted the bands.", "With spin–orbit coupling a gap in r²SCAN+rVV10 is usually too narrow, unless the bands are inverted, so it needn't be nearer the real one than the gap without."], "caution": "Some of these results are doubtful; see the notes after them.", "structure": {"cell": {"a": 7.024, "b": 12.168, "c": 6.975, "beta": 107.86}, "sites": [["Ir", "4g", 0, 0.1666, 0], ["At", "4i", 0.2198, 0, 0.2363], ["At", "8j", 0.2464, 0.3242, 0.2335]], "relaxed_in": "r²SCAN+rVV10", "starting_structure": "a guess, made by putting other elements into another crystal's structure, with its cell estimated from like compounds, by learned potentials and a fit to DFT's volumes"}, "values": {"refractive_index_at_long_wavelengths": 3.28, "electronic_permittivity": 10.8, "refractive_index_at_589_nm": 3.15, "refractive_index_at_589_nm_by_polarisation": {"at 35° from c": 2.97, "along b": 3.15, "at 18° from a": 3.32}, "birefringence_at_long_wavelengths": 0.224, "birefringence_at_589_nm": 0.348, "abbe_number": null, "onset_of_direct_absorption_at_1_per_μm_eV": 1.3, "onset_above_band_gap_eV": 0.24, "onset_of_direct_absorption_at_10_per_μm_eV": 1.52, "direct_absorption_at_589_nm_per_μm": 31, "efficiency_of_an_ideal_solar_cell_0.5_μm_thick_by_direct_absorption_percent": 25.1}, "ground_state": {"method": "r²SCAN+rVV10", "program": "dft", "energy_above_hull_meV_per_atom": 0, "magnetic_order": "none"}, "notes_on_the_results": {"notes": ["Every transition is moved up by 0.67 eV, which without the coupling would make the least direct gap 1.94 eV, as in HSE06. The coupling narrows r²SCAN's least direct gap by 0.64 eV, to 0.62 eV, which the shift makes 1.30 eV. It narrows r²SCAN's band gap by 0.63 eV, and the same change turns the 1.69 eV in HSE06 into 1.06 eV.", "Up to 8 eV, the mean ε₂, smoothed by 0.1 eV, has peaks of 11 at 1.8 eV, 8.7 at 3.4 eV and 6.1 at 6.5 eV.", "Light of 589 nm lies above the direct gap, so the index there is the real part of a complex one, which we haven't tested and which can change fast with the wavelength. The mean index doesn't rise from 656 nm to 486, where it is 3.59 and 2.97, so it has no Abbe number.", "Sunlight (AM1.5G) offers 45.2 mA/cm² above the band gap of 1.06 eV, of which a film 500 nm thick on a mirror, with no reflection at its front, absorbs 35.8 by direct transitions. With only the radiative loss of a perfect absorber with that gap, a film's efficiency would be 25.1%. That is as uncertain as the absorption near the edge.", "Without the coupling, by the same functional and shift, absorption would reach 1 per μm at 1.94 eV, which is 0.25 eV above its band gap of 1.69 eV; at 589 nm the absorption would be 5.4 per μm and the index 3.79; a film's efficiency would be 20.1%.", "Local fields would lower the index and the absorption most for light polarised perpendicular to its layers. In our tests on four layered semiconductors, that index less the one within the layers was 0.2 to 0.6 too high, so a large birefringence may be half the real one, and a small one many times too small or of the wrong sign. The shift exceeds the unshifted direct gap with the coupling, so the strength of the absorption near the edge is uncertain.", "HSE06's own gap with the coupling is 0.67 eV, where this spectrum takes 1.06.", "The remaining notes are on the crystal's structure and ground state.", "At its size, the gap in r²SCAN+rVV10 is typically 20 to 40% too narrow, by our tests, and can be under half the real one."]}, "run_times": {"this_property": ["r²SCAN single point, 2 runs (8 atoms): 16 s (36 k-points) and 31 s (135 k-points) on 4 vCPUs (Intel Xeon).", "r²SCAN single point with band energies, 3 runs (8 atoms, 36 k-points): from 21 s (bands at 25 k-points) to 33 s (bands at 66 k-points) on 4 vCPUs (Intel Xeon), summing to 78 s.", "HSE06 single point with band energies (8 atoms, 4×4×4 k-mesh, bands at 2 k-points): 58 s on 16 vCPUs (Intel Xeon).", "r²SCAN+SOC single point with band energies (8 atoms, 36 k-points, with a search for the band edges over many further k-points): 12 min on 16 vCPUs (Intel Xeon).", "r²SCAN+SOC ground state and band symmetries (8 atoms, 4×4×4 k-mesh): 92 s on 16 vCPUs (Intel Xeon).", "r²SCAN+SOC single point with independent-particle optics (8 atoms, 5×5×5 k-mesh, 10×10×10 k-mesh for the optics, 118 empty bands): 26 min on 32 vCPUs (Intel Xeon).", "r²SCAN single point with independent-particle optics (8 atoms, 5×5×5 k-mesh, 10×10×10 k-mesh for the optics, 59 empty bands): 4.4 min on 16 vCPUs (Intel Xeon).", "r²SCAN single point with independent-particle optics (8 atoms, 4×4×4 k-mesh, 59 empty bands, k·p interpolation between the k-points): 35 min on 4 vCPUs (Intel Xeon).", "Together these used 21 vCPU-hours."]}}